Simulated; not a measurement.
{"formula": "HfCo6Zn5", "space_group": "Cmmm", "property": "magnetic ground state among collinear orders", "method": {"name": "r²SCAN", "program": "dft", "known_error": "On metals of V to Ni other than oxides and halides in our tests, it told rightly whether a magnet has a net moment or is an antiferromagnet in 82 of 96, made strong magnets' net moments 14% too large on average, and gave moments to 13 of 22 that have no magnetic order. Its competing phases and elements may have used any of our builds. Put on one zero, their energies agreed within 0.13 meV per atom in nine of ten, but about one magnetic run in fifty ended in another state."}, "notes": ["The moments are spins alone, and a site's is that within a sphere whose radius is about 0.4 of its atom's shortest bond.", "A label such as Co1 counts that element's sites, in the structure's order.", "The values with spin–orbit coupling rest on a further run, with no atom moved and the spins started along c. All the others leave it out.", "r²SCAN puts the magnetic metals Cr, Fe and Co too low in energy beside many of their compounds, so one that has been made can seem unstable, most of all where that element is among its competing phases.", "Plain r²SCAN's moments in the antiferromagnetic metals that we tested were about right where the measured ones are large, but 1 to 2 μB too high where those are about 2 μB or less. Plain r²SCAN also gives moments, small or large, to many metals that have no magnetic order."], "caution": "Some of these results are doubtful; see the notes after them.", "structure": {"cell": {"a": 4.155, "b": 12.468, "c": 5.814}, "sites": [["Hf", "2a", 0, 0, 0], ["Co", "4l", 0, 0.5, 0.2597], ["Co", "8n", 0, 0.1732, 0.2576], ["Zn", "2d", 0, 0, 0.5], ["Zn", "4i", 0, 0.336, 0], ["Zn", "4j", 0, 0.3393, 0.5]], "relaxed_in": "r²SCAN", "starting_structure": "a guess, made by putting other elements into a known structure and scaling its cell"}, "values": {"magnetic_order": "antiferromagnetic", "kind_of_order_is_decided_in_this_method": true, "net_moment_μB_per_formula_unit": 0.0, "site_moments_μB": {"Co1": [1.1, -1.1], "Co2": [1.46, -1.46]}, "with_spin_orbit": {"sizes_of_spin_moments_μB": {"Co": {"from": 1.09, "to": 1.45}}}, "without_it_on_the_same_k_points": {"sizes_of_spin_moments_μB": {"Co": {"from": 1.09, "to": 1.46}}}, "list_of_orders": [{"order": "the ground state's order (spins opposed in all of the Co2–Co2 pairs at 2.73 Å, all of the Co1–Co1 pairs at 2.82 Å and all at 3.01 Å)", "energy_meV_per_magnetic_atom": -36}, {"order": "spins opposed in none of the Co2–Co2 pairs at 2.73 Å, all of the Co1–Co1 pairs at 2.82 Å and all at 3.01 Å", "energy_meV_per_magnetic_atom": -32}, {"order": "spins opposed in all of the Co2–Co2 pairs at 2.73 Å, all of the Co1–Co1 pairs at 2.82 Å and none at 3.01 Å", "energy_meV_per_magnetic_atom": -30}, {"order": "parallel spins", "energy_meV_per_magnetic_atom": 0}]}, "ground_state": {"method": "r²SCAN", "program": "dft", "energy_above_hull_meV_per_atom": 124}, "notes_on_the_results": {"notes": ["By their coarse meshes of k-points, the list's energies can be several meV off.", "Spins are opposed in all of the Co1–Co1 pairs at 2.79 Å and in all of the Co2–Co2 pairs at 2.82 Å.", "This is the lowest state found from 35 collinear starts. The list's distances and energies, per Co, are from rougher runs with fewer k-points, on the structure relaxed from parallel spins. With the two compared states relaxed and with the full k-points, this state lies 50 meV per Co below parallel spins. The list leaves out further states, from −25 up."]}}